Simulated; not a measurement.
{"material": "amorphous Hf₆₄Si₂₄Ta₁₂ oxide", "family": "amorphous high-κ oxides", "design": {"base": "Hf", "second": "Ta", "second_percent": 12, "third": "Si", "third_percent": 24, "fourth": null, "fourth_percent": 0, "nitrogen": 0}, "nominal_atomic_percent": {"Hf": 20.92, "O": 67.32, "Si": 7.84, "Ta": 3.92}, "method": "One cell of this glass, which learned potentials quenched from the melt and DFT then relaxed. One cell's values scatter about the glass's. Springs kept the hot anions from pairing. So fast a quench leaves more disorder than a real glass has, and the composition may really crystallise or unmix. VASP then calculated the cells in r²SCAN+rVV10 at one k-point, without spin. A cell counts as relaxed if no force is over 0.15 eV/Å. A learned potential proposes how the ions follow a strain or a field, and directions in which it slides are pinned. That can leave one cell's modulus a fifth too high. The moduli are Voigt's averages, an upper bound. Neighbours are counted within 1.32 times the cation's usual distance to its three nearest anions, and their means are over the cations. The mean bond length averages each kind of bond's median. The formation energy is from the elements' crystals and molecules, whose runs had their own cutoff and k-meshes, with no correction. The electrons' responses are plain r²SCAN's. The spectrum is of independent electrons on a finer mesh, with the empty bands raised by HSE06's shift. Tauc's line is fitted where α is 30,000 to 200,000 per cm, and no gap is given where it ends well below the cells' lowest transitions. The index is at 633 nm, from ε∞ in a finite field, with that spectrum's dispersion.", "check_against_measurements": {"summary": "Against measurements on dense films and bulk glasses of oxides and oxynitrides, this method's mean error, and its root-mean-square error in a change, were: density 1% low and 5% (45 cases); Young's modulus 18% low and 21% (29 cases); index 1% high and 3% (34 cases); dielectric constant κ 3% low and 37% (76 cases); Tauc gap 13% low and 23% (31 cases, and 1 with no value). Over amorphous materials of all sorts, they were 1% high and 2% for 50 bond lengths, and 1% high and 13% for 53 coordination numbers. No formation energy or thermal conductivity was compared.", "properties": {"density": {"bar": "met", "least_change_taken_as_resolved": "12%"}, "Young's modulus": {"bar": "missed, with an error in a change of 21% (23% among films), against a bar of 11% and 64% for predicting no change", "least_change_taken_as_resolved": "26%"}, "refractive index": {"bar": "missed, with an error in a change of 4.1% among films, against a bar of 3.5% and 19% for predicting no change", "least_change_taken_as_resolved": "7%"}, "dielectric constant κ": {"bar": "missed, with an error in a change of 37% (45% among films), against a bar of 15% and 90% for predicting no change", "least_change_taken_as_resolved": "57%"}, "Tauc gap": {"bar": "missed, with an error in a change of 23%, against a bar of 9% and 39% for predicting no change", "least_change_taken_as_resolved": "26%"}, "mean bond length": {"bar": "missed, with an error in a change of 2.7% among films, against a bar of 2% and 22% for predicting no change", "least_change_taken_as_resolved": "4%"}, "mean coordination number": {"bar": "missed, with an error in a change of 13% (15% among films), against a bar of 10% and 69% for predicting no change", "least_change_taken_as_resolved": "17%"}}}, "atoms_in_the_cell": {"Hf": 21, "O": 68, "Si": 8, "Ta": 4}, "density_g_per_cm3": 7.157, "youngs_modulus_gpa": 109.347, "mean_coordination": 5.697, "mean_bond_length_angstrom": 2.014, "formation_energy_ev_per_atom": -3.407, "static_dielectric_constant": 12.605, "refractive_index": 1.92, "tauc_gap_ev": 5.387, "bulk_modulus_gpa": 90.577, "shear_modulus_gpa": 42.096, "electronic_dielectric_constant": 3.587, "hse06_gap_between_levels_at_gamma_ev": 5.234, "failures": [], "structure_from_the_learned_potential": {"cubic_cell_side_angstrom": 11.087, "positions_angstrom": {"Hf": [[7.458, 7.484, 2.961], [1.609, 9.73, 8.637], [1.85, 7.822, 6.144], [0.646, 2.622, 10.746], [4.265, 6.595, 1.85], [6.334, 8.258, 9.743], [3.39, 10.734, 5.309], [8.895, 4.06, 2.068], [10.721, 0.589, 2.242], [8.566, 1.798, 5.062], [5.005, 0.328, 9.684], [8.153, 4.92, 5.653], [10.6, 6.378, 4.323], [4.032, 4.229, 10.463], [9.257, 4.888, 9.178], [6.887, 5.407, 0.151], [8.339, 1.805, 10.915], [3.186, 2.721, 7.569], [6.5, 3.287, 8.078], [9.659, 8.238, 10.133], [4.659, 9.738, 1.626]], "O": [[6.744, 10.026, 2.05], [10.247, 4.436, 5.38], [7.658, 0.027, 6.059], [9.555, 6.7, 6.248], [3.314, 8.377, 1.557], [8.115, 2.958, 9.289], [2.229, 0.992, 4.408], [10.945, 7.208, 0.26], [8.391, 3.536, 3.932], [1.236, 3.208, 6.735], [0.696, 0.162, 7.689], [6.681, 0.858, 10.66], [5.394, 10.398, 5.932], [4.69, 10.567, 3.584], [6.086, 1.221, 7.885], [3.624, 6.466, 6.504], [9.76, 1.901, 6.705], [1.225, 3.444, 4.105], [7.98, 9.414, 10.664], [5.248, 9.646, 10.785], [0.579, 9.916, 2.601], [1.225, 5.746, 5.491], [3.874, 5.691, 3.695], [10.603, 5.262, 2.549], [7.629, 8.957, 4.38], [3.966, 0.515, 0.892], [5.509, 7.865, 2.901], [3.528, 1.059, 6.751], [2.664, 5.858, 0.727], [8.63, 6.327, 4.117], [6.171, 9.951, 8.4], [2.637, 9.552, 6.72], [7.487, 5.641, 2.067], [8.96, 4.9, 0.03], [5.017, 7.235, 8.657], [3.216, 5.197, 8.906], [5.912, 4.528, 9.679], [8.916, 8.613, 8.216], [10.281, 6.635, 8.8], [3.316, 2.473, 2.651], [2.766, 2.876, 0.212], [5.012, 4.817, 1.006], [0.268, 8.406, 7.218], [9.051, 0.028, 1.207], [7.463, 3.152, 0.989], [0.526, 4.465, 0.196], [7.806, 6.827, 9.978], [10.065, 2.422, 1.198], [10.744, 3.662, 8.937], [1.104, 7.176, 2.814], [4.432, 2.48, 9.268], [7.878, 4.981, 7.67], [2.36, 7.632, 8.295], [10.32, 1.355, 9.799], [10.125, 1.171, 3.932], [8.759, 8.439, 1.746], [6.239, 5.497, 5.164], [3.545, 3.327, 5.134], [7.337, 3.06, 6.183], [1.732, 2.26, 9.011], [0.095, 9.433, 9.893], [1.339, 1.243, 1.244], [4.798, 4.026, 7.076], [3.145, 10.669, 9.384], [7.287, 0.943, 3.717], [0.193, 8.259, 4.727], [5.753, 7.16, 0.359], [2.515, 8.918, 4.329]], "Si": [[0.738, 4.139, 5.508], [2.575, 2.529, 4.079], [9.951, 7.622, 7.489], [1.161, 8.699, 3.434], [8.088, 9.806, 1.151], [6.438, 10.924, 7.125], [2.938, 1.678, 1.299], [3.616, 6.62, 8.225]], "Ta": [[0.81, 6.005, 1.18], [4.462, 5.096, 5.353], [6.558, 10.449, 4.247], [11.036, 1.822, 8.018]]}}, "structure_relaxed_by_dft": {"cubic_cell_side_angstrom": 11.031, "positions_angstrom": {"Hf": [[7.394, 7.465, 2.783], [1.566, 9.68, 8.62], [1.813, 7.802, 6.123], [0.657, 2.588, 10.673], [4.279, 6.548, 1.918], [6.319, 8.228, 9.7], [3.402, 10.667, 5.3], [8.919, 4.026, 2.043], [10.66, 0.596, 2.234], [8.486, 1.801, 5.008], [4.967, 0.334, 9.595], [8.073, 4.936, 5.578], [10.51, 6.396, 4.297], [4.001, 4.245, 10.431], [9.202, 4.859, 9.103], [6.888, 5.35, 0.163], [8.289, 1.785, 10.844], [3.155, 2.715, 7.533], [6.454, 3.278, 8.023], [9.6, 8.157, 10.144], [4.638, 9.684, 1.605]], "O": [[6.732, 9.808, 2.004], [10.158, 4.444, 5.346], [7.64, 11.026, 5.993], [9.48, 6.684, 6.216], [3.313, 8.298, 1.555], [8.066, 2.962, 9.231], [2.227, 0.985, 4.399], [10.994, 7.118, 0.192], [8.341, 3.537, 3.895], [1.182, 3.182, 6.698], [0.655, 0.148, 7.619], [6.607, 0.856, 10.625], [5.39, 10.279, 5.896], [4.69, 10.501, 3.554], [6.11, 1.189, 7.84], [3.597, 6.486, 6.522], [9.654, 1.929, 6.667], [1.195, 3.442, 4.07], [7.92, 9.429, 10.516], [5.194, 9.586, 10.701], [0.577, 9.877, 2.565], [1.205, 5.738, 5.488], [3.742, 5.637, 3.693], [10.56, 5.262, 2.544], [7.738, 8.912, 4.222], [3.947, 0.494, 0.927], [5.454, 7.777, 3.073], [3.572, 1.048, 6.734], [2.737, 5.801, 0.672], [8.556, 6.378, 4.061], [6.121, 9.85, 8.336], [2.626, 9.509, 6.721], [7.512, 5.571, 2.069], [8.968, 4.88, 0.021], [4.898, 7.149, 8.803], [3.114, 5.115, 8.838], [5.863, 4.526, 9.629], [8.807, 8.575, 8.207], [10.215, 6.613, 8.748], [3.313, 2.499, 2.652], [2.795, 2.825, 0.182], [5.026, 4.824, 1.019], [0.23, 8.407, 7.184], [8.981, 0.037, 1.209], [7.44, 3.167, 0.949], [0.579, 4.379, 0.309], [7.76, 6.755, 9.908], [10.012, 2.383, 1.171], [10.718, 3.642, 8.952], [1.115, 7.152, 2.809], [4.434, 2.473, 9.186], [7.81, 4.958, 7.599], [2.274, 7.598, 8.303], [10.235, 1.327, 9.738], [10.088, 1.206, 3.921], [8.81, 8.35, 1.513], [6.162, 5.506, 5.111], [3.486, 3.319, 5.165], [7.255, 3.055, 6.112], [1.722, 2.203, 8.946], [0.049, 9.401, 9.883], [1.34, 1.246, 1.27], [4.765, 4.048, 7.045], [3.094, 10.634, 9.364], [7.265, 0.891, 3.634], [0.185, 8.264, 4.701], [5.935, 7.215, 0.588], [2.519, 8.885, 4.322]], "Si": [[0.703, 4.136, 5.476], [2.549, 2.529, 4.073], [9.859, 7.618, 7.456], [1.172, 8.678, 3.416], [8.064, 9.747, 1.064], [6.431, 10.829, 7.076], [2.935, 1.674, 1.315], [3.52, 6.577, 8.24]], "Ta": [[0.886, 5.971, 1.191], [4.4, 5.104, 5.362], [6.569, 10.335, 4.211], [10.956, 1.809, 7.956]]}}, "run_times": ["melt and quench on the learned potential PET-MAD-S 1.6 (with VASP's single points, to correct its pressure), 6 runs (98 to 101 atoms): 4,607 to 9,638 s each on 4 vCPUs (AMD EPYC, Intel Xeon).", "r²SCAN+rVV10 relaxation in VASP, 6 runs (98 to 101 atoms): 383 to 902 s each on 16 vCPUs (AMD EPYC).", "r²SCAN response to a field in VASP, 4 runs (101 atoms): 1,234 to 3,467 s each on 16 vCPUs (AMD EPYC).", "r²SCAN+rVV10 force constants in VASP, 4 runs (101 atoms): 511 to 986 s each on 16 vCPUs (AMD EPYC, Intel Xeon).", "r²SCAN+rVV10 elastic constants in VASP, 5 runs (101 atoms): 902 to 1,671 s each on 16 vCPUs (AMD EPYC).", "HSE06 levels in VASP, 4 runs (101 atoms): 124 to 239 s each on 16 vCPUs (AMD EPYC, Intel Xeon).", "r²SCAN optical spectrum in VASP, 4 runs (101 atoms): 418 to 1,543 s each on 16 vCPUs (AMD EPYC, Intel Xeon).", "r²SCAN+rVV10 elastic constants in VASP, with no result: 1,369 s on 16 vCPUs (AMD EPYC)."]}